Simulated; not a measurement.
{"title": "BH₂* → BH* + H*, at two neighbouring atoms of a step's edge (Si–BH₂ and bare Si) on otherwise H-covered 4H-SiC(000-1) with bilayer steps", "sort": "decomposition of an adsorbed fragment", "process": "epitaxy on 4H-SiC from the vapour, or its doping, pretreatment or contamination", "equation": "BH₂* → BH* + H*", "surface": "H-covered 4H-SiC(000-1) with bilayer steps: the face that ends in C, with a strip of the top bilayer, four zigzag chains wide, that runs along ⟨11-20⟩ and repeats every eight. The slab is two atomic layers thinner between the strips. The site is at the edge that ends in atoms with one dangling bond each. At the other edge, a top atom of Si is bonded to the lower terrace, and one of C bears two H. The terraces are far narrower than an off-axis wafer's, and only one of the polytype's two sorts of bilayer is on top. Each dangling bond bears H, except at the reacting site. The site is two neighbouring atoms of a step's edge (Si and Si), of which the first bears BH₂ and the second nothing. What it costs to uncover a site isn't counted. In the equation, * marks a group on the surface.", "series": [{"series": "decomposition of an adsorbed fragment, as the face changes (reaction: BH₂* → BH* + H*; crystal: 4H-SiC; cover of the other sites: H; other atom's group: nothing)", "what_changes": "the face", "here": "(000-1) with bilayer steps, at two neighbouring atoms of a step's edge (Si–BH₂ and bare Si)"}, {"series": "decomposition of an adsorbed fragment, as the reaction changes (crystal: 4H-SiC; face: (000-1) with bilayer steps; cover of the other sites: H; site: two neighbouring atoms of a step's edge; other atom's group: nothing)", "what_changes": "the reaction", "here": "BH₂* → BH* + H*, at two neighbouring atoms of a step's edge (Si–BH₂ and bare Si)"}], "method": {"slab": "The slab has 6 atomic layers, and was built at the bulk's r²SCAN+rVV10 lattice constants. Its lowest two layers are held, as is the underside's ending of H. The top's reconstruction and cover were chosen, and weren't tested against others. For this record DFT relaxed all but the 96 held atoms of the slab's 233 (BSi₈₀C₈₀H₇₂), in a periodic cell of 12.30 by 21.30 Å at 90° (2.62 nm²) that is 22.5 Å high.", "dft": "Plane-wave PAW DFT in our DFT code, with a cutoff of 510 eV (around which the plane waves fade out), the single k-point (0.25, 0.25), Gaussian smearing of 0.02 eV and a dipole correction. Structures were converged on r²SCAN+rVV10's own forces, to 0.03 eV/Å unless a doubt says otherwise, by our optimiser, in which a learned potential only chooses the next point. Each energy is then a single point with a search for lower electronic states, magnetic ones included. The values in HSE06-D3(BJ), rev-vdW-DF2, RPBE and ωB97M-V are such single points on r²SCAN+rVV10's structures, and not those methods' own minima or saddles. RPBE has no dispersion term, so can put a state that dispersion binds, as it does a large adsorbed molecule, far too high.", "search": "Paths were searched with the potential PET-MAD (PET-MAD-S 1.6, learned from r²SCAN without spin), with D3(BJ) added. From 1 choice of reacting atoms it relaxed 96 poses with the bonds half made, tried to climb from 2 of them to saddles, and drove the bonds from 10 other starts, and found 11 paths, repeats included. 2 of the lowest paths were then tried in DFT. The record gives one that runs downhill from the gas if there is one, and otherwise the lowest, preferring those without side reactions. Each saddle has a negative curvature in DFT, and was followed down on both sides. A lower path, or another reaction altogether, may exist.", "clusters": "A value “on a cluster” is the slab's in ωB97M-V, plus the named method's less ωB97M-V's on C3H12BSi2, which is cut from each structure around the reacting atoms, with H on its 8 cut bonds. A gas is its own cluster. Those runs are our DFT code's, all-electron and scalar-relativistic, with the functionals in x2c-TZVPPall with added diffuse functions, and with no counterpoise correction. CCSD(T) is on restricted Hartree–Fock orbitals, with a frozen core and frozen natural orbitals, in x2c-TZVPPall, and MP2 adds the step to x2c-QZVPPall with diffuse functions, without extrapolating. Whatever the cluster leaves out, such as most of a molecule's binding by dispersion, stays the hybrid's. As a test of the cut, the change from r²SCAN+rVV10 to ωB97M-V in the barrier differs by 0.01 eV between cluster and slab, or 2% of that value.", "zero_point_terms": "They are harmonic, from the vibrations of 10 atoms at and around the reacting bonds, with all the others held. Each is for r²SCAN+rVV10's own states, and needn't suit a method whose value is between others.", "warnings": "The optimiser's points go through the program's interface for dynamics, which can warn of a trajectory's energy whenever the search jumps to an unrelated structure. A real change of electronic state at a given structure shows against its single point, and is then listed as a doubt."}, "known_errors": ["This sort of step missed our check against measurements. Against a barrier that we estimated from the measured lifetime of SiH₃ on Si(001) and an assumed prefactor, with zero-point terms added and the lowest of our mechanisms, r²SCAN+rVV10 was 0.34 eV too low (36% of its size). On the same structures the error was 0.34 eV (37%) in HSE06-D3(BJ), 0.53 eV (56%) in rev-vdW-DF2, 0.40 eV (43%) in RPBE.", "In 94 random steps of this kind, a second search with two to four times the tries found a path more than 0.1 eV lower, or one with no barrier, in 6, where barriers averaged 1.0 eV. Six slower ones hadn't ended, and neither search can find a mechanism that wasn't among its routes.", "On our structures, mostly of non-metals, VASP's single points repeated 133 of r²SCAN+rVV10's barriers to 0.008 eV on average (1% of their mean size), and 159 reaction energies to 0.012 eV (1%). A finer k-mesh moved such values by under 0.01 eV on average (under 1%), and by 0.17 eV at most.", "Energies are electronic ones, extrapolated to no smearing, with no zero-point, thermal or entropy terms and no spin–orbit coupling. They hold for this slab and coverage, and the slab's size wasn't varied for this case."], "doubts": ["Some of these results are doubtful; see the notes after them."], "reacting_bonds": {"site_and_mechanism": "the group's H moves to a surface Si atom that is two bonds from its site", "bonds_to_form": ["H233–Si18"], "bonds_to_break": ["B231–H233"]}, "outcome": "One saddle was found on the path.", "values": [{"quantity": "barrier", "definition": "The energy of the saddle less that of the surface before the step.", "eV": {"r²SCAN+rVV10": 0.66, "CCSD(T) on a cluster": 0.68, "HSE06-D3(BJ)": 0.61, "rev-vdW-DF2": 0.74, "RPBE": 0.76, "ωB97M-V": 0.65}, "agreement": "The slab's 4 methods with dispersion span 0.13 eV, or 20% of r²SCAN+rVV10's value.", "zero_point_term_to_add_eV": {"r²SCAN+rVV10": -0.07}}, {"quantity": "reverse barrier", "definition": "The energy of the saddle less that of the path's end.", "eV": {"r²SCAN+rVV10": 0.19, "CCSD(T) on a cluster": 0.3, "HSE06-D3(BJ)": 0.18, "rev-vdW-DF2": 0.16, "RPBE": 0.13, "ωB97M-V": 0.26}, "agreement": "The slab's 4 methods with dispersion span 0.10 eV, or 53% of r²SCAN+rVV10's value.", "zero_point_term_to_add_eV": {"r²SCAN+rVV10": -0.03}}, {"quantity": "reaction energy", "definition": "The energy of the path's end less that of the surface before the step. It's negative where the step releases energy. The product is the minimum in which this path ends, and may not be the lowest.", "eV": {"r²SCAN+rVV10": 0.47, "CCSD(T) on a cluster": 0.39, "HSE06-D3(BJ)": 0.43, "rev-vdW-DF2": 0.58, "RPBE": 0.62, "ωB97M-V": 0.39}, "agreement": "The slab's 4 methods with dispersion agree on the sign, and span 0.19 eV, or 40% of r²SCAN+rVV10's value. RPBE, without dispersion, has the same sign as r²SCAN+rVV10.", "zero_point_term_to_add_eV": {"r²SCAN+rVV10": -0.04}}], "rate_constants": {"about": "log₁₀ of rates in s⁻¹ over one saddle at one site, by harmonic transition-state theory. Each takes its method's energies, and r²SCAN+rVV10's quantum vibrations of the atoms that the zero-point terms cover, with those under 50 cm⁻¹ raised to that. The spread is that of the methods with dispersion. It isn't the whole error, since tunnelling, other paths, anharmonic motion and the other atoms' entropy are left out. None is given where a barrier is too low for the theory, or from a molecule that the method binds by under 3kT. They haven't been checked against measurements, and aren't rates of growth or etching.", "tables": [{"of": "From the surface before the step over the saddle.", "rates": [{"celsius": 1100, "log10_per_second": {"r²SCAN+rVV10": 10.3, "CCSD(T) on a cluster": 10.2, "HSE06-D3(BJ)": 10.5, "rev-vdW-DF2": 10.0, "RPBE": 9.9, "ωB97M-V": 10.3}, "spread_in_decades": 0.5}, {"celsius": 1350, "log10_per_second": {"r²SCAN+rVV10": 10.7, "CCSD(T) on a cluster": 10.6, "HSE06-D3(BJ)": 10.8, "rev-vdW-DF2": 10.4, "RPBE": 10.3, "ωB97M-V": 10.7}, "spread_in_decades": 0.4}, {"celsius": 1600, "log10_per_second": {"r²SCAN+rVV10": 10.9, "CCSD(T) on a cluster": 10.9, "HSE06-D3(BJ)": 11.1, "rev-vdW-DF2": 10.7, "RPBE": 10.6, "ωB97M-V": 10.9}, "spread_in_decades": 0.4}]}, {"of": "Backwards from the path's end over the saddle.", "rates": [{"celsius": 1100, "log10_per_second": {"r²SCAN+rVV10": 11.9, "CCSD(T) on a cluster": 11.5, "HSE06-D3(BJ)": 11.9, "rev-vdW-DF2": 12.0, "RPBE": 12.1, "ωB97M-V": 11.6}, "spread_in_decades": 0.5}, {"celsius": 1350, "log10_per_second": {"r²SCAN+rVV10": 12.0, "CCSD(T) on a cluster": 11.6, "HSE06-D3(BJ)": 12.0, "rev-vdW-DF2": 12.1, "RPBE": 12.2, "ωB97M-V": 11.8}, "spread_in_decades": 0.5}, {"celsius": 1600, "log10_per_second": {"r²SCAN+rVV10": 12.1, "CCSD(T) on a cluster": 11.8, "HSE06-D3(BJ)": 12.1, "rev-vdW-DF2": 12.1, "RPBE": 12.2, "ωB97M-V": 11.9}, "spread_in_decades": 0.3}]}]}, "notes": ["Where two minima follow each other on the path, the saddle between them wasn't located. They can differ in conformation or in bonding."], "states": {"about": "All of these are r²SCAN+rVV10's, unless a key names another method. An atom's number is its place in the cell, and a bonded neighbour is any atom within about 1.3 times the sum of the covalent radii, which at a saddle can be a mere contact. Energies count from the surface before the step, with any arriving gas far away. An imaginary wavenumber is from DFT's curvature along a direction that the optimiser's model gave, so its size is a lower limit. Stiff vibrations are the harmonic ones above 1300 cm⁻¹, of the atoms around the reacting bonds alone. Atoms' moments are Hirshfeld's. A slab's gap and edges are those of the whole thin slab at its k-points, surface states and underside included, so they aren't the material's own. Those points omit Γ, so they can overstate even the slab's gap, and serve only to compare states. The dipole is the whole cell's, and is positive where its positive end is on top.", "in_order": [{"state": "the surface before the step", "is": "a minimum", "energy_eV": 0.0, "lengths_Å": {"H233–Si18": 3.81, "B231–H233": 1.2}, "stiff_vibrations_per_cm": [2533, 2625, 3017, 3022], "bonded_neighbours_Å": {"Si18": "C2 1.86, C1 1.87, C46 1.87", "B231": "H232 1.19, H233 1.20, Si19 2.01", "H233": "B231 1.20"}, "bader_charges_e": {"Si18": 2.19, "B231": 0.62, "H233": -0.65}, "moments_muB": {"cell": 1.0, "Si18": 0.51}, "gap_eV": {"r²SCAN+rVV10": 1.33, "HSE06-D3(BJ)": 1.79}, "band_edges_from_the_vacuum_eV": {"r²SCAN+rVV10": {"highest_filled": -3.94, "lowest_empty": -2.61}, "HSE06-D3(BJ)": {"highest_filled": -4.18, "lowest_empty": -2.39}}, "dipole_e_Å": 2.4}, {"state": "the path's start", "is": "a minimum", "energy_eV": 0.0, "lengths_Å": {"H233–Si18": 3.83, "B231–H233": 1.2}}, {"state": "intermediate 1", "is": "a minimum", "energy_eV": 0.56, "lengths_Å": {"H233–Si18": 1.73, "B231–H233": 1.41}}, {"state": "the saddle", "is": "a saddle", "energy_eV": 0.66, "lengths_Å": {"H233–Si18": 1.58, "B231–H233": 1.93}, "angles_deg": {"B231–H233–Si18": 118}, "imaginary_wavenumber_per_cm": 308, "stiff_vibrations_per_cm": [1738, 2636, 3012, 3017], "bonded_neighbours_Å": {"Si18": "H233 1.58, C2 1.84, C1 1.87, C46 1.87", "B231": "H232 1.19, Si19 2.00", "H233": "Si18 1.58"}, "bader_charges_e": {"Si18": 2.84, "B231": 0.0, "H233": -0.65}, "moments_muB": {"cell": 1.0, "B231": 0.67}, "gap_eV": {"r²SCAN+rVV10": 1.66, "HSE06-D3(BJ)": 2.32}, "dipole_e_Å": 2.36}, {"state": "the path's end", "is": "a minimum", "energy_eV": 0.47, "lengths_Å": {"H233–Si18": 1.5, "B231–H233": 3.09}, "stiff_vibrations_per_cm": [2102, 2653, 3008, 3011], "bonded_neighbours_Å": {"Si18": "H233 1.50, C2 1.86, C1 1.87, C46 1.88", "B231": "H232 1.19, Si19 1.98", "H233": "Si18 1.50"}, "bader_charges_e": {"Si18": 2.88, "B231": -0.01, "H233": -0.71}, "moments_muB": {"cell": 1.0, "B231": 0.71}, "gap_eV": {"r²SCAN+rVV10": 1.49, "HSE06-D3(BJ)": 2.21}, "dipole_e_Å": 2.39}]}, "structures": {"about": "Positions in Å of the reacting groups and the atoms that hold them, with the vacuum along +z. The slab is periodic in its plane, so two bonded atoms may be printed a cell apart. The minima and saddles are r²SCAN+rVV10's.", "the path's start": "C1 1.54 9.72 13.13; C2 4.61 9.78 13.13; Si18 3.10 8.90 12.50; Si19 6.14 8.84 12.55; C46 3.08 8.88 10.63; B231 5.96 7.13 13.59; H232 6.07 5.99 13.27; H233 5.76 7.33 14.76", "the saddle": "C1 1.56 9.69 13.14; C2 4.61 9.88 13.11; Si18 3.15 8.93 12.51; Si19 6.08 8.86 12.56; C46 3.09 8.87 10.64; B231 5.43 7.22 13.51; H232 5.30 6.04 13.62; H233 3.56 7.53 13.11", "the path's end": "C1 1.54 9.73 13.12; C2 4.61 9.75 13.12; Si18 3.08 8.87 12.51; Si19 6.15 8.85 12.55; C46 3.08 8.87 10.63; B231 6.13 7.14 13.53; H232 6.09 5.95 13.54; H233 3.10 7.47 13.04"}, "notes_on_the_results": {"doubts": ["Intermediate 1 lies 0.56 eV above the path's start. No path up to it was converged, so a higher saddle may lie there."]}, "run_times": ["relaxations with the learned potential PET-MAD and D3(BJ) (233 atoms): 157 s on 8 vCPUs (AMD EPYC).", "search for the step's paths with the learned potential PET-MAD and D3(BJ) (233 atoms): 4,561 s on 16 vCPUs (AMD EPYC).", "r²SCAN+rVV10 relaxation in our DFT code, with the learned potential PET-MAD choosing the steps (233 atoms): 693 s on 16 vCPUs (AMD EPYC).", "r²SCAN+rVV10 single point in our DFT code, with a search for lower electronic states, 5 runs (233 atoms): 300 to 538 s each on 16 vCPUs (AMD EPYC, AMD EPYC 9755, Intel Xeon 6975P-C).", "r²SCAN+rVV10 search for saddles and their ends in our DFT code, with the learned potential PET-MAD choosing the steps (233 atoms): 40,784 s on 16 vCPUs (Intel Xeon).", "rev-vdW-DF2 single point in our DFT code, with a search for lower electronic states (233 atoms): 260 s on 16 vCPUs (AMD EPYC 9755).", "RPBE single point in our DFT code, with a search for lower electronic states (233 atoms): 210 s on 16 vCPUs (AMD EPYC 9755).", "HSE06-D3(BJ) single point in our DFT code, with a search for lower electronic states (233 atoms): 24 s on one H100.", "ωB97M-V single point in our DFT code, with a search for lower electronic states (233 atoms): 96 s on one H100.", "rev-vdW-DF2 single points on 2 structures in our DFT code, with a search for lower electronic states (233 atoms): 544 s on 16 vCPUs (AMD EPYC 9755).", "RPBE single points on 2 structures in our DFT code, with a search for lower electronic states (233 atoms): 438 s on 16 vCPUs (Intel Xeon Platinum 8488C).", "HSE06-D3(BJ) single points on 2 structures in our DFT code, with a search for lower electronic states (233 atoms): 53 s on one H100.", "ωB97M-V single points on 2 structures in our DFT code, with a search for lower electronic states (233 atoms): 232 s on one H100.", "r²SCAN+rVV10 force constants by finite differences in our DFT code, 3 runs (233 atoms): 2,847 to 4,247 s each on 16 vCPUs (Intel Xeon, Intel Xeon 6975P-C, Intel Xeon Platinum 8488C).", "single points of a molecule or a capped cluster in HSE06-D3(BJ), ωB97M-V, r²SCAN+rVV10, in a triple-zeta basis, in our DFT code, 3 runs (18 atoms): 22 to 43 s each on 8 vCPUs (AMD EPYC).", "CCSD(T) of a molecule or a capped cluster in a triple-zeta basis, with MP2 in a quadruple-zeta one, in our DFT code, 3 runs (18 atoms): 160 to 437 s each on 16 vCPUs (AMD EPYC, Intel Xeon)."]}